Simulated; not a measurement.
{"formula": "TiBe", "space_group": "Pm-3m", "property": "Seebeck coefficient against doping and temperature", "of": {"carriers": "electrons"}, "method": {"name": "Boltzmann equation at a constant relaxation time, on HSE06's bands with spin–orbit coupling, as our own script fitted them to its levels and r²SCAN's", "program": "The DFT code and BoltzTraP2 26.3.1", "known_error": "In our tests on five undoped semimetals at 300 K, it had the wrong sign in two, and missed the measured coefficients by 8 to 79 μV/K, while it gave another, Fe₂VAl, a false gap of about 1 eV. In later tests with the DFT code on ScAs and WSi₂, whose bands overlap by over 1 eV, it had the right signs, and missed their small coefficients by up to 7 μV/K. Our only test on a doped crystal whose bands overlap by over 0.1 eV in r²SCAN was Cu₃SbSe₄, which is really a semiconductor, and there it missed measured coefficients by up to 370 μV/K."}, "notes": ["BoltzTraP2 interpolated the bands from 690 k-points that symmetry leaves distinct, and misses further points near the edges by about 1 meV.", "Each mass is that of one parabolic band with as many electrons and the same conductivity or Seebeck coefficient. Those are of the electrons alone, and count the undoped crystal's own among them.", "While one sign of carrier conducts, the coefficient depends on how the relaxation time changes with energy, and not on its length. The second set of values has scattering in proportion to the density of states, which in doped crystals missed measurements by more, nearly always falling short, and sometimes had the wrong sign. Among undoped semimetals it had the measured sign in CoSi, NbP, NbAs, TaAs and ScAs, but on r²SCAN's bands not in Fe₂VAl.", "Doping only moves the Fermi level in the static crystal's bands, which is crude at 10²¹ per cm³. Phonon drag and polarons are left out, and whether the crystal can be so doped or so heated isn't calculated."], "caution": "Some of these results are doubtful; see the notes after them.", "structure": {"cell": {"a": 2.928}, "sites": [["Ti", "1a", 0, 0, 0], ["Be", "1b", 0.5, 0.5, 0.5]], "relaxed_in": "r²SCAN", "starting_structure": "a calculated one from the Materials Project"}, "values": {"net_doping_per_cm3": [1e+18, 1e+19, 1e+20, 1e+21], "seebeck_coefficient_microvolt_per_K": {"300 K": [25, 25, 26, 29], "600 K": [38, 38, 37, 16], "900 K": [30, 30, 29, 3]}, "seebeck_coefficient_with_scattering_by_density_of_states_microvolt_per_K": {"300 K": [2, 2, 3, -1], "600 K": [2, 2, 3, 8], "900 K": [4, 4, 5, 10]}, "conductivity_over_relaxation_time_1e18_per_ohm_m_s": {"300 K": [140, 140, 140, 99], "600 K": [140, 140, 140, 110], "900 K": [150, 150, 150, 140]}, "undoped_seebeck_coefficient_microvolt_per_K": {"300 K": 25, "600 K": 38, "900 K": 31}, "undoped_seebeck_coefficient_with_scattering_by_density_of_states_microvolt_per_K": {"300 K": 2, "600 K": 2, "900 K": 4}, "undoped_conductivity_over_relaxation_time_1e18_per_ohm_m_s": {"300 K": 140, "600 K": 140, "900 K": 150}, "undoped_carriers_of_each_sign_per_cm3": {"300 K": 8.2e+20, "600 K": 9.2e+20, "900 K": 1.1e+21}, "fermi_level_above_the_conduction_band_bottom_eV": {"300 K": [0.48, 0.49, 0.49, 0.57], "600 K": [0.49, 0.49, 0.5, 0.57], "900 K": [0.5, 0.5, 0.51, 0.57]}, "conductivity_mass_in_electron_masses": {"300 K": [0.44, 0.44, 0.45, 0.51], "600 K": [0.46, 0.46, 0.47, 0.52], "900 K": [0.5, 0.5, 0.5, 0.54]}, "seebeck_mass_in_electron_masses": {"300 K": [0.6, 0.61, 0.61, 0.81], "600 K": [0.83, 0.83, 0.86, 1.3], "900 K": [1.2, 1.2, 1.2, 1.6]}, "overlap_of_these_bands_eV": 0.62}, "ground_state": {"method": "r²SCAN", "program": "dft", "energy_above_hull_meV_per_atom": 27, "magnetic_order": "none"}, "notes_on_the_results": {"notes": ["The bands are r²SCAN's, corrected by a fit to HSE06's own levels at 88 k-points. Near the edges the fit misses a point that is left out of it by about 15 meV, on average.", "The bands have an overlap of 0.62 eV, against an overlap of 0.65 eV in r²SCAN with spin–orbit coupling. A narrow gap or an overlap can change much with the method, and these results with it.", "Within 0.3 eV of their bottom, the conduction bands have minima at M (3 valleys). Valleys with a barrier of under 15 meV between them count as one.", "If the real crystal has a gap, even HSE06 may leave it too narrow or closed, since the structure was relaxed without one, which can move the bonds that set it.", "The undoped crystal's own electrons and holes change the coefficient by 10 μV/K or more up to 10²¹ per cm³ at 300 K, up to 10²¹ at 600 K and up to 10²¹ at 900 K, and the second set's often at heavier doping and lower temperature too. Those values, of which some even have their sign reversed, hang on the overlap, and on giving electrons and holes the same relaxation time.", "The undoped values hang on the overlap, and the coefficient above all on the assumption that electrons and holes have the same relaxation time.", "No doping that was calculated gives the coefficient the carriers' own sign, so they have no power factor."]}, "run_times": {"this_property": ["r²SCAN+SOC single point with band energies, 8 runs (2 atoms, 2,048 k-points): from 5 s (bands at 70 k-points) to 9 s (bands at 257 k-points) on 4 vCPUs, summing to 52 s.", "Gaussian-process model of a hybrid's correction to the bands, 4 runs: 3 to 4 s each on 4 vCPUs (Intel Xeon), summing to 13 s.", "HSE06+SOC single point with band energies, 3 runs (2 atoms, 7×7×7 k-mesh, light settings): from 8 s (bands at 28 k-points) to 10 s (bands at 20 k-points) on 16 vCPUs (AMD EPYC), summing to 26 s.", "BoltzTraP2, band interpolation and Boltzmann transport (2 atoms, 4 bands, 690 irreducible k-points): 67 s on 4 vCPUs (Intel Xeon).", "BoltzTraP2, band interpolation and search for valleys (2 atoms, 4 bands, 690 irreducible k-points): 60 s on 4 vCPUs (Intel Xeon).", "Together these used 20 vCPU-minutes."]}}